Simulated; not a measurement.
{"formula": "LaIrIn", "space_group": "P-62m", "property": "pair of antisites", "of": {"defect": "In and La on each other's sites", "charge": 0}, "method": {"name": "r²SCAN supercell, relaxed in a fixed cell", "program": "dft", "known_error": "It wasn't checked against measurement; in our tests larger cells changed it by up to 0.52 eV, and may change it by more where the two atoms aren't neighbours or leave their sites."}, "notes": ["Two nearby atoms of unlike elements, from among In, Ir and La, were exchanged in a supercell of 54 atoms that repeats every 11.3 Å, and all atoms were relaxed in the fixed cell.", "An element's sites are numbered in the order in which the structure lists them.", "The values leave out spin–orbit coupling."], "values": {"energy_to_exchange_two_nearby_atoms_eV": 1.43}, "structure": {"cell": {"a": 7.61, "c": 4.175}, "sites": [["La", "3f", 0.4141, 0, 0], ["Ir", "1a", 0, 0, 0], ["Ir", "2d", "1/3", "2/3", 0.5], ["In", "3g", 0.7554, 0, 0.5]], "relaxed_in": "r²SCAN", "starting_structure": "a calculated one from the Alexandria database"}, "ground_state": {"method": "r²SCAN", "program": "dft", "energy_above_hull_meV_per_atom": 0, "magnetic_order": "none"}, "notes_on_the_results": {"notes": ["The cheapest pair that stays exchanged is In–La (3.33 Å), whose exchange takes 1.43 eV.", "The mean distance to the atoms that were nearest to each site goes from 2.87 to 2.90 Å with La on In's site (4 Ir, which end at 2.80 to 2.98 Å) and from 3.27 to 3.19 Å with In on La's site (5 Ir, 1 La and 5 In, which end at 2.88 to 3.39 Å). Those atoms are each site's nearest before the swap, and needn't be so afterwards.", "A learned potential (PET-OMat) gave DFT its first guesses, and found no other low minimum by pushing the atoms around this pair, leaving aside any in which it goes back. Also relaxed: In–Ir2 (2.93 Å), 0.12 eV higher; In–La (3.45 Å), 0.13 eV higher; In–Ir1 (2.80 Å), 0.54 eV higher; Ir2–La (5.80 Å) from a pushed guess, 2.01 eV higher. Part of that comparison is only on the relaxation's coarser k-points. Ir2–La (3.10 Å) and Ir1–La (3.15 Å) don't count, since on relaxing one of the two atoms goes back to its own site. Further pairs were relaxed only with that potential, which puts Ir2–La (6.60 Å) higher, though it can misrank them, but can't rule out Ir1–La (4.46 Å)."]}, "run_times": {"this_property": ["The learned potential PET-OMat, relaxations of a supercell with an antisite pair, 2 runs (54 atoms): 37 s (6 defect positions) and 1.8 min (3 defect positions) on 16 vCPUs (AMD EPYC).", "r²SCAN relaxation in a fixed cell, 9 runs (54 atoms, 3×3×3 k-mesh): from 79 s (5 steps) to 13 min (17 steps) on 16 vCPUs, summing to 30 min.", "r²SCAN single point, 18 runs (54 atoms): from 2.0 min (3×3×3 k-mesh, spin-polarised) to 5.5 min (5×5×5 k-mesh) on 16 vCPUs, summing to 57 min.", "r²SCAN single point, 2 runs (9 atoms): 22 s (162 k-points) and 35 s (750 k-points) on 4 vCPUs.", "Together these used 24 vCPU-hours.", "Its runs, timed or not, include those on the perfect crystal."]}}